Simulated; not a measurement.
{"formula": "Pa2O4Se", "space_group": "R-3m", "property": "refractive index and optical absorption", "method": {"name": "r²SCAN by independent particles, moved to HSE06's gap, without excitons, local fields, phonons or spin–orbit coupling", "program": "dft", "known_error": "In our tests on 54 crystals with direct gaps over 1.2 eV, it missed the refractive index measured below the gap by 3% on average, while Abbe numbers were about a quarter too high, and absorption near the edge was often only half the measured."}, "notes": ["If p, d or f levels of Pa form a band edge, spin–orbit coupling mixes them, which can brighten a weak or forbidden transition, though not one that parity forbids. r²SCAN misplaces the f levels of Pa, so the transitions from or to them are unreliable.", "The onsets share the error of HSE06's gap. In our three tests on gaps that end in an empty f level, HSE06 without spin–orbit coupling lay 0 to 1.1 eV above the measured optical gap.", "The remaining notes are on the crystal's structure and ground state.", "Few compounds of Pa have been made, so a missing competing phase is likelier than usual.", "Where empty 5f levels set the gap, that in r²SCAN can be far narrower than a hybrid functional's, and we haven't tested it against measurement.", "With spin–orbit coupling a gap in r²SCAN is usually too narrow, so it needn't be nearer the real one than the gap without."], "caution": "Some of these results are doubtful; see the notes after them.", "values": {"refractive_index_at_long_wavelengths": 3.0, "electronic_permittivity": 9.0, "refractive_index_at_589_nm": 3.64, "refractive_index_at_589_nm_by_polarisation": {"across c": 3.6, "along c": 3.76}, "birefringence_at_long_wavelengths": 0.031, "birefringence_at_589_nm": 0.162, "abbe_number": null, "onset_of_direct_absorption_at_1_per_μm_eV": 1.93, "onset_above_band_gap_eV": 0.2, "onset_of_direct_absorption_at_10_per_μm_eV": 1.98, "direct_absorption_at_589_nm_per_μm": 16, "efficiency_of_an_ideal_solar_cell_0.5_μm_thick_by_direct_absorption_percent": 21.1}, "structure": {"cell": {"a": 3.871, "c": 23.098}, "sites": [["Pa", "6c", 0, 0, 0.2344], ["O", "6c", 0, 0, 0.1392], ["O", "6c", 0, 0, 0.4256], ["Se", "3a", 0, 0, 0]], "relaxed_in": "r²SCAN", "starting_structure": "a calculated one from the Alexandria database"}, "ground_state": {"method": "r²SCAN", "program": "dft", "energy_above_hull_meV_per_atom": 0, "magnetic_order": "none"}, "notes_on_the_results": {"notes": ["Every transition is moved up by 0.73 eV, which makes the least direct gap 1.93 eV, as in HSE06. The band gap in HSE06 is 1.73 eV, and without phonons nothing is absorbed between the two.", "The transition across r²SCAN's least direct gap, at Γ, is weak: its Kane energy 2|p|²/m is 0.64 eV, as a mean over polarisations (0.75 across c and 0.42 along c). Several states lie at each end, and the Kane energy is summed over those at one end. No transition at that point up to 3.0 eV higher has a mean Kane energy of 1 eV. But absorption is strong just above that gap, so the transition across the least direct gap doesn't describe the edge.", "Up to 9 eV, the mean ε₂, smoothed by 0.1 eV, has peaks of 9.8 at 3.1 eV, 9.3 at 3.7 eV, 6.0 at 5.4 eV and 7.4 at 7.3 eV.", "Light of 589 nm lies above the direct gap, so the index there is the real part of a complex one, which we haven't tested and which can change fast with the wavelength. The mean index doesn't rise from 656 nm to 486, where it is 3.74 and 3.57, so it has no Abbe number.", "Sunlight (AM1.5G) offers 21.6 mA/cm² above the band gap of 1.73 eV, of which a film 500 nm thick on a mirror, with no reflection at its front, absorbs 16.1 by direct transitions. With only the radiative loss of a perfect absorber with that gap, a film's efficiency would be 21.1%.", "Spin–orbit coupling, which is left out, narrows the least direct gap by 0.45 eV, and may move the onsets by as much. A solar cell's efficiency could be far from this one."]}, "run_times": {"this_property": ["HSE06 single point with band energies (7 atoms, 196 k-points, bands at 4 k-points): 2.1 min on 16 vCPUs (AMD EPYC).", "r²SCAN single point with independent-particle optics (7 atoms, 432 k-points, 79 bands, k·p interpolation between the k-points): 26 s on 4 vCPUs (Intel Xeon).", "r²SCAN single point with independent-particle optics (7 atoms, 432 k-points, 1 k-point for the optics, 34 empty bands): 16 s on 4 vCPUs (Intel Xeon).", "Together these used 37 vCPU-minutes."]}}